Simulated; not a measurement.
{"formula": "SrAg3Al2", "space_group": "Cmcm", "property": "orbital make-up of the electronic states", "method": {"name": "r²SCAN, with Löwdin's projections of the states", "program": "our DFT code", "known_error": "In our tests on 61 crystals, our DFT code and VASP agreed within 0.05 eV on a centre and 1 point on a share nine times in ten, but another choice of orbitals often changes a share by 10 to 60% of itself, and typically moves a centre by 0.1 eV, or by 0.3 for an early metal's d and 0.7 for a metal's p."}, "notes": ["Our DFT code projects the states on free atoms' orbitals, made orthogonal by Löwdin's method, and our own script averages over energy, so counts and shares are approximate.", "A shell's centre is the mean energy of the middle 80% of its filled states, over all its element's atoms, and its marks are the means around their 10% and 90% points. Its count includes its share of the bonds, so a formally empty shell has one too.", "Energies are from the Fermi level, and states are counted down to −12 eV, or −17 for Al 3p. A shell may have gaps between its marks, so its centre is a mean and needn't be a level. Weight in a distant band can pull a mark far out, and the centre too.", "Densities of states are of both spins, and are converged to about 5%, except beside narrow peaks and in dips. Those at the Fermi level are averaged over about 0.1 eV, so beside a steep edge they take in its tail.", "The rest of the states lies in shells that aren't named, such as most elements' outer s, or in no orbital, as between the atoms. Most metals' empty p shells aren't projected on, so their neighbours' counts and shares take in part of that weight.", "The empty d shell of Sr is projected on for the shares, and not for the counts.", "The d shell of Sr is wide enough to take in part of the neighbours' states, so its weight at the Fermi level can be too high."], "structure": {"cell": {"a": 10.664, "b": 8.827, "c": 5.462}, "sites": [["Sr", "4c", 0, 0.1828, 0.25], ["Ag", "4c", 0, 0.5586, 0.25], ["Ag", "8g", 0.1954, 0.7722, 0.25], ["Al", "8e", 0.2862, 0, 0]], "relaxed_in": "r²SCAN", "starting_structure": "a calculated one from the Open Quantum Materials Database"}, "values": {"filled_shells": {"Ag 4d": {"electrons_per_atom": 9.8, "centre_eV": -5.44, "lower_mark_eV": -6.4, "upper_mark_eV": -4.4}, "Al 3p": {"electrons_per_atom": 2.8, "centre_eV": -2.99, "lower_mark_eV": -6.7, "upper_mark_eV": -0.5}}, "states_at_the_fermi_level_per_eV_per_atom": 0.35, "mean_states_per_eV_per_atom_in_ranges_from_the_fermi_level": {"−1.5 to 0 eV": 0.35, "−0.3 to 0 eV": 0.38, "0 to 0.3 eV": 0.39, "0 to 1.5 eV": 0.33}, "shares_at_the_fermi_level_percent": {"Al 3p": 36, "Sr 4d": 27, "Ag 4d": 7, "the rest": 29}, "states_at_the_fermi_level_per_eV_per_atom_of_its_element": {"Sr 4d": 0.57, "Ag 4d": 0.048, "Al 3p": 0.38}}, "ground_state": {"method": "r²SCAN", "program": "our DFT code", "energy_above_hull_meV_per_atom": 1, "magnetic_order": "none"}, "notes_on_the_results": {"notes": ["Within 1.5 eV of the Fermi level the density of states, per eV and atom and averaged over about 0.1 eV, is highest (0.44) at −1.15 eV. Within 1.5 eV of the Fermi level it is lowest (0.22) at −1.45 eV."]}, "run_times": {"this_property": ["Our DFT code, r²SCAN single point with density of states, 2 runs (12 atoms, 252 k-points, 1,200-point k-mesh for the density of states): 30 to 33 s each on 16 vCPUs (AMD EPYC).", "Of these, the runs added for the analysis of the shells (methods run: r²SCAN) used 8.8 vCPU-minutes.", "Of these, the runs added for the analysis of the Fermi level (methods run: r²SCAN) used 8.0 vCPU-minutes.", "A calculation may also rest on runs that weren't added for it."]}}